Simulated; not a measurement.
{"formula": "MgZn2N2", "space_group": "P-3m1", "property": "orbital make-up of the electronic states", "method": {"name": "r²SCAN, with Löwdin's projections of the states", "program": "our DFT code", "known_error": "In our tests on 61 crystals, our DFT code and VASP agreed within 0.05 eV on a centre and 1 point on a share nine times in ten, but another choice of orbitals often changes a share by 10 to 60% of itself, and typically moves a centre by 0.1 eV, or by 0.3 for an early metal's d and 0.7 for a metal's p."}, "notes": ["Our DFT code projects the states on free atoms' orbitals, made orthogonal by Löwdin's method, and our own script averages over energy, so counts and shares are approximate.", "A shell's centre is the mean energy of the middle 80% of its filled states, over all its element's atoms, and its marks are the means around their 10% and 90% points. Its count includes its share of the bonds, so a formally empty shell has one too.", "What a shell has below the lowest energy that is counted, as in the 2s bands of N, O and F, is left out, so its count can be short.", "In our tests against measurement (in arXiv:1505.05245 and arXiv:2007.11150), r²SCAN put the d states of Zn and Cd 1.6 to 3.2 eV too high.", "Energies are from the valence-band top, and states are counted down to −12 eV, or −17 for Zn 3d. A shell may have gaps between its marks, so its centre is a mean and needn't be a level. Weight in a distant band can pull a mark far out, and the centre too.", "The shares of the highest filled and the lowest empty state are means over any states that are degenerate with them. Those within 0.3 eV can differ, since a flatter band nearby can outweigh that state."], "caution": "Some of these results are doubtful; see the notes after them.", "structure": {"cell": {"a": 3.309, "c": 5.728}, "sites": [["Mg", "1a", 0, 0, 0], ["Zn", "2d", "1/3", "2/3", 0.3478], ["N", "2d", "1/3", "2/3", 0.7664]], "relaxed_in": "r²SCAN", "starting_structure": "a calculated one from the Alexandria database"}, "values": {"filled_shells": {"Zn 3d": {"electrons_per_atom": 10.0, "centre_eV": -6.57, "lower_mark_eV": -7.3, "upper_mark_eV": -4.9}, "N 2p": {"electrons_per_atom": 4.9, "centre_eV": -3.06, "lower_mark_eV": -6.9, "upper_mark_eV": -0.9}}, "shares_within_0.3_eV_of_the_valence_band_top_percent": {"N 2p": 86, "Zn 3d": 11, "the rest": 3}, "shares_within_0.3_eV_of_the_conduction_band_bottom_percent": {"N 2p": 20, "Zn 3d": 2, "the rest": 78}, "shares_of_the_highest_filled_state_percent": {"N 2p": 86, "Zn 3d": 12, "the rest": 2}, "shares_of_the_lowest_empty_state_percent": {"N 2p": 9, "Zn 3d": 1, "the rest": 90}}, "ground_state": {"method": "r²SCAN", "program": "our DFT code", "energy_above_hull_meV_per_atom": 30, "magnetic_order": "none"}, "notes_on_the_results": {"notes": ["At the conduction-band bottom the band is so light that few k-points lie near it, so the shares within 0.3 eV of it may be off by 10 points.", "The rest of the states lies in shells that aren't named, such as most elements' outer s, or in no orbital, as between the atoms. At the conduction-band bottom it is so large that the named shells are a poor description. Most metals' empty p shells aren't projected on, so their neighbours' counts and shares take in part of that weight.", "The remaining notes are on the crystal's structure and ground state.", "At its size, the gap in r²SCAN is typically 20 to 40% too narrow, by our tests, and can be under half the real one."]}, "run_times": {"this_property": ["Our DFT code, r²SCAN single point with density of states (5 atoms, 500 k-points, 3,610-point k-mesh for the density of states): 13 s on 4 vCPUs (Intel Xeon)."]}}